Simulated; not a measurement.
{"film": "Cu", "face": "Cu(111)", "precursor": "[Cu(Me-amd)]2", "co_reactants": ["HCOOH"], "abbreviations": {"HMe-amd": "N,N'-dimethylacetamidine, C4H10N2", "Me-amd": "N,N'-dimethylacetamidinate, C4H9N2"}, "about": "A calculated cycle of thermal atomic layer deposition (ALD), in growth on one face of the film itself, so it says nothing of nucleation on another material. Its values are calculated, and use a measurement only where they say so. The precursor and the process may never have been tried, and volatility wasn't calculated. * marks an adsorbed species, (g) a gas and (s) a solid. Formulas show which atoms are joined, and no multiple bonds.", "caveat": "In rev-vdW-DF2's tests of this slab with Cl, CO and an adatom, a finer k-mesh than the energies' moved an energy of adsorption by up to 0.02 eV (1.4%), a wider cell (where the site was the same) by 0.03 eV (2.2%), and more held layers by 0.04 eV (3.0%), where the percentages are of those energies' mean size.", "series": ["Thermal ALD on Cu(111) with HCOOH, in which the metal's precursor changes", "Thermal ALD on Cu(111) from [Cu(Me-amd)]2, in which the co-reactant changes", "Thermal ALD from [Cu(Me-amd)]2 and HCOOH, in which the film or its face changes"], "conditions": "[Cu(Me-amd)]2 at 10 Pa for 2 s, then HCOOH at 100 Pa for 10 s, each followed by 5 s in vacuum. Single Cu(Me-amd) units are in equilibrium with larger molecules, which are taken to land as such units with no barrier.", "method": {"slab": "The slab was cut from the crystal at rev-vdW-DF2's lattice (a = 3.608 Å), and is 6.2 Å thick, with its lowest 50% of atoms held.", "dft": "Plane-wave PAW DFT in our DFT code. Each adsorbed fragment and each step was calculated alone on a slab about 11 to 14 Å wide. Learned potentials proposed poses and paths, and rev-vdW-DF2 gave the structures and the adsorbates' harmonic vibrations. r²SCAN+rVV10, optB88-vdW and RPBE are single points on those. optB88-vdW is close kin to rev-vdW-DF2, so their agreement shows little. RPBE has no dispersion, and can leave a molecule unbound on those structures, which acts as a false barrier to its landing, so its kinetics means little for bulky precursors.", "network": "The steps were listed by rule: the loss of each ligand, the scissions of small fragments, chosen transfers of H and of ligands, and the ways to volatile products. A step outside that list may be faster. A metal complex or silane that any of our cycles doses is taken only in the pose in which it lands, even where a step makes it on the face. Some have a form that is lower by 0.2 to about 2 eV, so such a step can be far too slow. A larger ligand breaks down only by the one or two routes that a rough search with the learned potential PET-MAD found easiest, and takes H in one order. That choice matters: for one Ru precursor, adding other cycles' carbon fragments cut the growth 7 to 600 times, and the precursor's own deposition thousands of times.", "rates": "Harmonic transition-state theory, on the adsorbates' own modes less a saddle's lowest, with those under 50 cm⁻¹ raised to that, and ideal gases with their full entropy. There's no tunnelling, and equivalent paths count once. Diffusion and a molecule's landing in its adsorbed state are assumed to have no barrier. An atom joins or leaves a solid, with no barrier, as a bare adatom. On a flat face a lone one usually lies well above the solid, so the last ligand may leave more easily at a real step or island. A metal atom can also do so with one of the face's O, as at a kink, and in a further run with one halogen. Either can give etching, which may or may not be real. Where DFT's layers of a compound film's own elements, or of Al or Zn, gather into islands, atoms also pass straight between those and the solids, which can speed etching as well as growth, though a step's values are a lone adatom's. Other atoms first have to leave theirs.", "simulation": "Our own mean-field rate equations, with 15 sites a nm² and nothing fitted to measurements, ran from the clean face for up to 100 cycles. Residues can go on building up for thousands, so even a growth that isn't marked as still changing may later fall, or stop. By-products never return, one with a metal, Si or B but no C or H leaves no faster than its vapour pressure in that functional allows (where it isn't also a reactant, and the calculated solids and 100 Pa of O2 can make it up; RPBE's is often many powers of ten above the others', and can give false etching), and the face keeps its structure. In a cycle, residues stay on top and block the face, and a solid that their chemical potentials favour is only noted. The precursor was also run by itself, on the steps that all its cycles on this face share, and once more with its metal's carbides, nitrides, oxides and phosphides free to grow and one atomic layer of the film within reach. Any carbon of its own can also become graphite, with no barrier, in a third such run, and in no other. In those three its own O, and its N except on a nitride, are crowded as its other fragments are. No other solid has a surface of its own, so the model can miss the growth of an oxide that ends a real window. The cycles ended sooner only where they repeated exactly, or were very slow to integrate. Any others are marked as still changing if their deposit varied by over 5% plus 0.005 atoms a nm² in the last 30, unless they swing. A swing's mean can depend on the time steps. Bare foreign adatoms that are under 1e-20 a site name no solid, unless the face also holds islands of them, or bare carbon chains.", "crowding": "A fragment's binding weakens as in DFT's layers of it, or of one with the same two or more atoms other than H, and steeply beyond the densest, which a small cell can make too sharp for a large ligand. Any other, and NH3, is raised by the layer's spreading pressure times its van der Waals footprint, and if it's volatile by at most its binding. Any attraction in DFT's layers is left out, unless single atoms gather into islands. A gas with a calculated vapour pressure counts as volatile above 1e-4 Pa, a sharp switch that can itself start or stop the growth. Only this cycle's own layers lend their curves, so another cycle on this face may crowd the same fragment differently. A molecule that may lie on top of the layer takes almost no room, so one that evaporates slowly can pile up past a layer. A metal complex's saddle is raised as its reactants are, and any other by the mean of its two sides. There are no hydrogen bonds between unlike species, so NH3 and H2O are hindered too much. In 5678 of our rev-vdW-DF2 calculations of a fragment or a saddle in a layer of another, made after this rule was chosen, the mean rise was 0.52 eV, and 0.80 eV by this rule, whose mean error was 0.50 eV (77% of the rises' mean size). 40% of those layers were of O, CO, Cl or F, and 75% on pure metals. A full layer can jam, since a step's products need their whole size in it, which can give a false lack of growth. Growth can be very sensitive to those sizes: making one residue 7% smaller cut one cycle's a hundredfold, and giving fragments that differ only in H their own sizes, in place of one, moved some onsets by over 200 K, in several functionals alike. The model also assumes that H crowds only H, that bare metal atoms crowd only each other, that a co-reactant's own O, N, halogen, Si, B, Al or Zn species crowd only each other (but for O beside a halide or oxide precursor), and that all the rest crowd each other. In DFT's layers those groups do crowd each other. The assumption stands in for a real layer's defects and for reactions on top of it, so the groups' amounts can add up to more than a real face holds. One further run has a single group. Where a layer was calculated in two cells, and its lone fragment binds more strongly in the wider one than in the narrower, that gain is left out, as is any smaller repulsion."}, "checks_against_measurements": ["This model missed our pass mark against published processes (70% of each outcome right, and temperatures within 50 K, better than guessing their median and 75% in order). So did an earlier version, whose cases guided its changes. It ran at its own doses, on flat faces, and is fitted to no case, but wasn't built blind to any. Growth counted, self-limited or not, at any temperature that the paper tried, unless one foreign solid stayed favoured. The figures are rev-vdW-DF2's. Its new cases are too few for a pass. Of 6 processes that grew the metal, it grew it in 3, but all of those are just old cases with one more dose. In 6 that grew an oxide or a nitride, it grew no metal, but nothing else either. For 7 precursors, its temperatures of decomposition were a mean 219 K from the published ones (42% of the absolute temperature; +162 K with its sign), or 120 K (23%; +40 K) if their carbon can become graphite, against 85 K for guessing their median. Many of the published ones are only upper bounds, and one is disputed. On the old cases, which are no test of the changes, it grew the metal in 19 of the 24 that did (RPBE in 4, and rev-vdW-DF2 in 2 if every adsorbate crowds every other), and wrongly in 3 of the 11 that didn't. It was off by 78 K (16%; +58 K) in 18 lowest reported temperatures of growth, against 47 K for guessing, and by 267 K (50%; +255 K) in 8 of decomposition, or 126 K (24%; +37 K) with graphite, against 86 K. Temperatures outside 50 to 650 °C count as those ends, and without graphite 9 of the 15 precursors didn't decompose below 650 °C. Most of the processes that grew the metal burn the ligands of Ru, Rh or Ir, and none confirms the model's growth from a chloride, or of a silicide or an aluminide.", "The model also missed our pass mark on published processes for Co, Cu, Ni, Pt, W and four nitrides, with no silicide or aluminide among them. They were listed beforehand, but the model was then changed after runs on closely related cycles, and a few weren't calculated. In rev-vdW-DF2 it grew the metal in 13 of 15 that did (7 if every adsorbate crowds every other, and 4 in RPBE), though two of those were only a Cu precursor's own decomposition. The count stayed at 13 until more of nitrogen's steps were added, which made it 14, but that came after these results had been seen, so the gain is no test. It grew the metal in just 2 of 12 more that had been set aside as poorer tests. It grew a conducting nitride in 2 of 10 that did, and only from 450 °C. Of 28 that gave an oxide, another nitride or nothing, it wrongly grew the conductor in 11 (4 with that crowding), and nothing in 14. With O₂ or O₃ as the only co-reactant, all 12 processes of Co, Cu, Ni and W really gave oxides, but it gave the metal in 7. It was off by a mean 122 K (23% of the absolute temperature; +89 K with its sign) in 11 lowest reported temperatures of growth, most of all on the nitrides, against 79 K for guessing their median. In 11 temperatures of decomposition, many only bounds and none on Cu or Ni, it was off by 264 K (51%; +264 K), or 135 K (26%; +84 K) with graphite, against 66 K. Those figures count as 650 °C the 2 that didn't grow below that, and the 7 that didn't decompose (1 with graphite).", "Against the tabulated enthalpies of 26 whole reactions of 12 precursors (halides, carbonyls and RuO₄), for each molecule of precursor, the mean absolute error was 1.57 eV (47% of the mean size) in rev-vdW-DF2, 1.59 (47%) in r²SCAN+rVV10, 1.94 (57%) in optB88-vdW and 1.76 (52%) in RPBE. Every one was too far uphill in every method, so the methods' spread doesn't show this error. VASP repeated three of them in all but RPBE, and was a further 0.05 to 0.36 eV uphill (2% to 13% of the error). In rev-vdW-DF2, 93 differences between them of over 0.3 eV (5.1 on average) were 15% off, and 95% had the right sign. So rev-vdW-DF2 missed our pass mark (0.5 eV and 15%). For 3 that burn two precursors' ligands, the mean absolute error was 5.53 eV (8.9% of the mean size) in rev-vdW-DF2, 4.46 (7.1%) in r²SCAN+rVV10, 5.67 (9.1%) in optB88-vdW and 4.88 (7.8%) in RPBE. So rev-vdW-DF2 missed our pass mark (the same).", "Against 15 barriers of small molecules on Ru, Rh, Ir and NiAl, derived from measurements (three are those of functionals that match molecular beams, one of them RPBE), the mean absolute error was 0.41 eV (46% of the mean size) in rev-vdW-DF2, 0.50 (55%) in r²SCAN+rVV10, 0.35 (39%) in optB88-vdW and 0.16 (18%) in RPBE. On average rev-vdW-DF2 put the 7 from the gas 0.56 eV (77%) too low, the 5 splittings on the surface 0.29 eV (31%) too low and the 3 recombinations 0.28 eV (22%) too high. In rev-vdW-DF2, 29 differences between them of over 0.2 eV (0.87 on average) were 58% off, and 86% had the right sign. So rev-vdW-DF2 missed our pass mark (0.2 eV and 25%, with differences under 50% off and 85% right in sign). RPBE met it. Trends between faces are barely tested. No measured case had a halogen, a precursor or a large ligand, or was on Mo or a silicide.", "Against 9 binding energies of H, O and small molecules on Ru, Rh and Ir, derived from measurements, the mean absolute error was 0.33 eV (29% of the mean size) in rev-vdW-DF2, 0.49 (43%) in r²SCAN+rVV10, 0.33 (29%) in optB88-vdW and 0.29 (25%) in RPBE. In rev-vdW-DF2, all of them were too strong. RPBE's error is mostly that of NH₃ and two alkanes, which it binds too weakly or not at all. In rev-vdW-DF2, 7 differences between them of over 0.2 eV (0.61 on average) were 25% off, and 100% had the right sign. So rev-vdW-DF2 missed our pass mark (0.2 eV and 25%, with differences under 50% off and 85% right in sign). Trends between faces are barely tested. No measured case had a halogen, a precursor or a large ligand, or was on Mo or a compound."], "this_network": {"fragments": 73, "steps": {"with a saddle": 124, "with an estimated top": 1}, "layers": 18}, "how_steps_are_given": "Each functional's list is the reaction energy and the barrier (electronic, in eV), and log10 of the rate constant per second at 200, 300 and 400 °C. All are for the bare face, and count from reactants that lie apart, so crowding changes them. A rate is the constant times each reactant's coverage, and a landing's is for one site at its dose's pressure. The bonds and the prefactor are rev-vdW-DF2's, and the prefactor goes with the electronic barrier at 300 °C. The lists of fastest steps rank only scissions, chosen transfers and desorption, and not additions or most other reverse steps, which may be faster.", "cycle": {"simulation": "rev-vdW-DF2's at 100 °C", "outcome": "self-limited growth", "its last cycle's balance for each Cu atom, to two figures, without traces but with side reactions, which an endless supply of gas can make huge": "0.5 [Cu(Me-amd)]2(g) + 87 HCOOH(g) → Cu(s) + 0.94 HMe-amd(g) + 0.061 CH3NC(CH3)NCH2(g) + 87 CO2(g) + 86 H2(g)", "route": "One closed route along that cycle's net flows, for one unit of Cu. Others run beside it, so its net reaction needn't be the balance.", "net": {"reaction": "1/2 [Cu(Me-amd)]2(g) + HCOOH(g) → Cu(s) + HMe-amd(g) + CO2(g) + 1/2 H2(g)", "electronic energy, and free energy at 200, 300 and 400 °C with each gas at 1 bar, in eV": {"rev-vdW-DF2": [-0.68, -1.46, -1.6, -1.74], "r²SCAN+rVV10": [-0.81, -1.58, -1.73, -1.87], "optB88-vdW": [-0.66, -1.44, -1.58, -1.72], "RPBE": [-0.81, -1.59, -1.73, -1.87]}, "agreement": "The functionals agree on the sign at 300 °C, where they differ by up to 0.15 eV, or 9% of its mean size.", "by_other_methods": {"about": "Enthalpy at 298 K, partly from measurement. The gases and the solid's free atoms are in each method, in Gaussians, with rev-vdW-DF2's vibrations. The atoms condense by their elements' measured enthalpies of sublimation (CRC Handbook, 2000), and a compound forms from its elements in rev-vdW-DF2. It has no spin–orbit coupling, whose lowering of a heavy atom would put deposition further downhill. No rate or simulation uses it. Against the tabulated enthalpies of 12 reductions of gaseous halides and oxides by H₂, the mean absolute error was 0.46 eV (20% of the mean size) in ωB97M-V, 0.55 (23%) in ωB97M(2) and 0.35 (15%) in CCSD(T). So ωB97M-V missed our pass mark (0.5 eV and 15%). On the 26 reactions by which the slabs' methods were checked, the mean absolute error was 0.72 eV (21% of the mean size) in ωB97M-V, 0.85 (25%) in ωB97M(2) and 0.32 (9.4%) in CCSD(T). On the 3 that burn ligands, the mean absolute error was 1.68 eV (2.7% of the mean size) in ωB97M-V, 1.68 (2.7%) in ωB97M(2) and 0.32 (2.1%) in CCSD(T) (on the 1 that gave a value). No scored case had Rh or Ir.", "enthalpy_at_25_°C_eV": {"CCSD(T)": -0.31, "ωB97M-V": -0.73, "ωB97M(2)": -0.43}}}, "doses": [{"dose": "[Cu(Me-amd)]2", "sum": "1/2 [Cu(Me-amd)]2(g) → Cu(s) + Me-amd*", "steps": [{"step": "[Cu(Me-amd)]2(g) → 2 Cu(Me-amd)*", "times": "1/2", "rev-vdW-DF2": [-1.47, 0.0, 3.7, 3.6, 3.6], "r²SCAN+rVV10": [-2.26, 0.0, 3.7, 3.6, 3.6], "optB88-vdW": [-1.63, 0.0, 3.7, 3.6, 3.6], "RPBE": [0.97, 0.97, -12.7, -10.7, -9.3]}, {"step": "Cu(Me-amd)* → Cu* + Me-amd*", "rev-vdW-DF2": [0.08, 0.15, 11.3, 11.5, 11.7], "r²SCAN+rVV10": [0.14, 0.2, 10.7, 11.0, 11.3], "optB88-vdW": [0.07, 0.13, 11.4, 11.6, 11.8], "RPBE": [-0.04, 0.13, 11.5, 11.7, 11.9], "bonds_at_the_saddle": "Cu–N 2.87 Å", "log10_prefactor": 12.8}, {"step": "Cu* → Cu(s)", "reaction_energy_eV": {"rev-vdW-DF2": -0.81, "r²SCAN+rVV10": -0.97, "optB88-vdW": -0.76, "RPBE": -0.7}}]}, {"dose": "HCOOH", "sum": "Me-amd* + HCOOH(g) → HMe-amd(g) + CO2(g) + 1/2 H2(g)", "steps": [{"step": "HCOOH(g) → HCOOH*", "rev-vdW-DF2": [-0.42, 0.0, 5.1, 5.0, 5.0], "r²SCAN+rVV10": [-0.62, 0.0, 5.1, 5.0, 5.0], "optB88-vdW": [-0.47, 0.0, 5.1, 5.0, 5.0], "RPBE": [0.11, 0.11, 0.5, 0.9, 1.2]}, {"step": "Me-amd* + HCOOH* → HMe-amd* + HCOO*", "rev-vdW-DF2": [-0.39, 0.0, 12.3, 12.2, 12.0], "r²SCAN+rVV10": [-0.42, 0.0, 12.4, 12.2, 12.1], "optB88-vdW": [-0.43, 0.0, 12.7, 12.5, 12.3], "RPBE": [-0.42, 0.27, 9.3, 9.7, 9.9], "bonds_at_the_saddle": "O–H 1.15 Å, N–H 1.39 Å", "log10_prefactor": 12.2}, {"step": "HMe-amd* → HMe-amd(g)", "rev-vdW-DF2": [1.0, 1.0, 7.5, 9.1, 10.3], "r²SCAN+rVV10": [1.24, 1.24, 4.8, 7.0, 8.4], "optB88-vdW": [1.09, 1.09, 6.5, 8.3, 9.6], "RPBE": [-0.1, 0.0, 13.0, 13.1, 13.1], "log10_prefactor": 17.9}, {"step": "HCOO* → CO2* + H*", "rev-vdW-DF2": [0.26, 1.09, 3.5, 5.3, 6.6], "r²SCAN+rVV10": [0.37, 1.17, 2.7, 4.6, 6.0], "optB88-vdW": [0.3, 1.14, 3.0, 4.9, 6.2], "RPBE": [-0.15, 0.97, 4.9, 6.4, 7.6], "bonds_at_the_saddle": "C–H 1.47 Å", "log10_prefactor": 15.0}, {"step": "CO2* → CO2(g)", "rev-vdW-DF2": [0.14, 0.14, 12.6, 12.7, 12.8], "r²SCAN+rVV10": [0.21, 0.21, 11.9, 12.1, 12.2], "optB88-vdW": [0.19, 0.19, 12.1, 12.3, 12.4], "RPBE": [-0.08, 0.0, 13.0, 13.1, 13.1], "log10_prefactor": 14.0}, {"step": "2 H* → H2*", "times": "1/2", "rev-vdW-DF2": [0.37, 0.91, 4.5, 6.2, 7.4], "r²SCAN+rVV10": [0.67, 1.01, 3.6, 5.4, 6.7], "optB88-vdW": [0.27, 0.94, 4.3, 6.0, 7.2], "RPBE": [0.19, 0.94, 4.3, 6.0, 7.2], "bonds_at_the_saddle": "H–H 1.00 Å", "log10_prefactor": 14.2}, {"step": "H2* → H2(g)", "times": "1/2", "rev-vdW-DF2": [0.04, 0.04, 11.2, 11.1, 11.0], "r²SCAN+rVV10": [0.05, 0.05, 11.1, 11.1, 11.0], "optB88-vdW": [0.05, 0.05, 11.1, 11.0, 11.0], "RPBE": [-0.02, 0.0, 11.9, 11.6, 11.5], "log10_prefactor": 11.4}]}]}, "competing_reactions": {"fastest_steps_of_each_reactant_and_ligand": {"Cu(Me-amd)*": [{"step": "Cu(Me-amd)* → Cu* + Me-amd*", "values": "as above"}, {"step": "Cu(Me-amd)* + H* → Cu* + HMe-amd*", "note": "Its top is the highest of several saddles.", "rev-vdW-DF2": [0.05, 0.77, 6.0, 7.3, 8.3], "r²SCAN+rVV10": [0.33, 0.94, 4.1, 5.8, 7.0], "optB88-vdW": [0.02, 0.79, 5.6, 7.1, 8.1], "RPBE": [-0.3, 0.68, 6.8, 8.1, 8.9], "bonds_at_the_saddle": "Cu–N 1.99 Å, N–H 1.57 Å", "log10_prefactor": 14.1}, {"step": "Cu(Me-amd)* → Cu(CH3NC(CH3)NCH2)* + H*", "rev-vdW-DF2": [0.6, 1.01, 4.5, 6.0, 7.2], "r²SCAN+rVV10": [0.45, 1.03, 4.3, 5.9, 7.1], "optB88-vdW": [0.71, 1.06, 3.9, 5.6, 6.8], "RPBE": [0.49, 1.03, 4.2, 5.8, 7.0], "bonds_at_the_saddle": "C–H 1.79 Å", "log10_prefactor": 14.9}, {"step": "Cu(Me-amd)* → Cu(Me-amd)(g)", "rev-vdW-DF2": [3.0, 3.0, -11.6, -6.2, -2.5], "r²SCAN+rVV10": [3.62, 3.62, -18.2, -11.6, -7.1], "optB88-vdW": [3.09, 3.09, -12.6, -7.0, -3.2], "RPBE": [1.47, 1.47, 4.7, 7.2, 9.0], "log10_prefactor": 20.2}], "HCOOH*": [{"step": "HCOOH* → HCOOH(g)", "rev-vdW-DF2": [0.42, 0.42, 11.9, 12.5, 12.9], "r²SCAN+rVV10": [0.62, 0.62, 9.8, 10.8, 11.5], "optB88-vdW": [0.47, 0.47, 11.4, 12.1, 12.6], "RPBE": [-0.11, 0.0, 13.0, 13.1, 13.1], "log10_prefactor": 16.2}, {"step": "Me-amd* + HCOOH* → HMe-amd* + HCOO*", "values": "as above"}, {"step": "HCOOH* → HCOO* + H*", "rev-vdW-DF2": [-0.37, 0.62, 8.1, 9.0, 9.6], "r²SCAN+rVV10": [-0.61, 0.58, 8.5, 9.3, 9.8], "optB88-vdW": [-0.38, 0.63, 8.0, 8.9, 9.5], "RPBE": [-0.16, 0.73, 6.9, 8.0, 8.7], "bonds_at_the_saddle": "O–H 1.53 Å", "log10_prefactor": 14.4}], "Me-amd*": [{"step": "Me-amd* + HCOOH* → HMe-amd* + HCOO*", "values": "as above"}, {"step": "Me-amd* → CH3NC(CH3)NCH2* + H*", "rev-vdW-DF2": [0.62, 1.21, 1.4, 3.4, 4.8], "r²SCAN+rVV10": [0.46, 1.18, 1.7, 3.6, 5.0], "optB88-vdW": [0.7, 1.29, 0.6, 2.7, 4.2], "RPBE": [0.85, 1.39, -0.5, 1.8, 3.4], "bonds_at_the_saddle": "C–H 1.85 Å", "log10_prefactor": 14.0}]}, "the_precursor_alone": {"about": "One dose and purge of the precursor on the clean face at 400 °C, in rev-vdW-DF2's simulation.", "gases_given_off_less_taken_up_per_nm2": {"CH3NC(CH3)NCH2(g)": 120000, "[Cu(Me-amd)]2(g)": -120000, "HMe-amd(g)": 120000, "H2(g)": 2400, "CH3CHNCH3(g)": 78, "HCN(g)": 76, "CH3NCCH2(g)": 0.046}, "left_on_each_nm2": {"CN*": 2.0}, "one_of_its_routes": "[Cu(Me-amd)]2(g) → 2 Cu(s) + HMe-amd(g) + CH3NC(CH3)NCH2(g)", "steps": [{"step": "[Cu(Me-amd)]2(g) → 2 Cu(Me-amd)*", "values": "as above"}, {"step": "Cu(Me-amd)* → Cu* + Me-amd*", "times": "2", "values": "as above"}, {"step": "Me-amd* → CH3NC(CH3)NCH2* + H*", "values": "as above"}, {"step": "Me-amd* + H* → HMe-amd*", "rev-vdW-DF2": [-0.02, 0.79, 5.1, 6.5, 7.5], "r²SCAN+rVV10": [0.19, 0.92, 3.7, 5.3, 6.5], "optB88-vdW": [-0.05, 0.83, 4.6, 6.1, 7.2], "RPBE": [-0.26, 0.82, 4.7, 6.2, 7.3], "bonds_at_the_saddle": "N–H 1.51 Å", "log10_prefactor": 13.4}, {"step": "HMe-amd* → HMe-amd(g)", "values": "as above"}, {"step": "CH3NC(CH3)NCH2* → CH3NC(CH3)NCH2(g)", "rev-vdW-DF2": [1.54, 1.54, 2.7, 5.4, 7.3], "r²SCAN+rVV10": [2.03, 2.03, -2.5, 1.1, 3.6], "optB88-vdW": [1.55, 1.55, 2.6, 5.3, 7.2], "RPBE": [0.09, 0.09, 13.0, 13.1, 13.1], "log10_prefactor": 19.0}, {"step": "Cu* → Cu(s)", "times": "2", "values": "as above"}]}, "by_thermodynamics": {"about": "Each reactant's most favourable overall reaction by itself or with the film, whatever its rate, among the calculated solids and this network's gases, by rev-vdW-DF2's free energy at 300 °C.", "[Cu(Me-amd)]2": {"reaction": "[Cu(Me-amd)]2(g) → 2 Cu(s) + 7/2 C(s) + 2 N2(g) + 9/2 CH4(g)", "electronic energy, and free energy at 200, 300 and 400 °C with each gas at 1 bar, in eV": {"rev-vdW-DF2": [-3.66, -7.67, -8.4, -9.12], "r²SCAN+rVV10": [-4.01, -8.01, -8.75, -9.47], "optB88-vdW": [-3.77, -7.77, -8.5, -9.22], "RPBE": [-4.33, -8.33, -9.06, -9.79]}, "agreement": "The functionals agree on the sign at 300 °C, where they differ by up to 0.66 eV, or 8% of its mean size."}, "HCOOH": {"reaction": "HCOOH(g) → 3/4 CO2(g) + 1/4 CH4(g) + 1/2 H2O(g)", "electronic energy, and free energy at 200, 300 and 400 °C with each gas at 1 bar, in eV": {"rev-vdW-DF2": [-0.48, -0.78, -0.84, -0.9], "r²SCAN+rVV10": [-0.51, -0.81, -0.87, -0.93], "optB88-vdW": [-0.5, -0.8, -0.86, -0.92], "RPBE": [-0.62, -0.92, -0.98, -1.04]}, "agreement": "The functionals agree on the sign at 300 °C, where they differ by up to 0.14 eV, or 16% of its mean size."}}, "decomposition_in_the_gas": {"method": "Single points in Gaussian bases in our DFT code, on PBE0-D3(BJ) structures, for the single steps that a search with the learned potential OrbMol-v2 found likeliest. Saddles have transition-state theory's rates, and bonds that break without one a ceiling, from rejoining at every collision. The rates are for 10 Pa of the vapour in 100 Pa of N2, and are forward ones alone, so less is lost where the products rejoin. Surfaces, chains and routes of several steps aren't counted, and can be far faster. Against 5 measured rates of silanes' and aluminium alkyls' eliminations at high pressure, the rates were off by a mean factor of 18.1 in ωB97M-V, 19.8 in PBE0-D3(BJ) and 86.0 in r²SCAN-D4. As free-energy barriers, in ωB97M-V, 8 differences between them of over 0.2 eV (0.68 on average) were 29% off, and 100% had the right sign. So ωB97M-V missed our pass mark (tenfold, with differences under 50% off and 85% right in sign). No transition metal's rate was checked, nor the slowing at low pressure. These rates aren't in the simulation.", "[Cu(Me-amd)]2": {"fastest_at_400_°C": "Cu(Me-amd) → CuH + CH3NC(CH3)NCH2", "doubts": ["These are the rates of the route through single Cu(Me-amd) alone, and neither the vapour's rate nor a ceiling on it: at 300 °C it's mostly oligomers, which may decompose far faster by themselves."], "log10 of the calculated channels' forward rate per second at 200, 300 and 400 °C": {"ωB97M-V": [-14.0, -7.5, -3.3], "PBE0-D3(BJ)": [-16.1, -9.0, -4.3], "r²SCAN-D4": [-18.1, -10.8, -6.0], "ωB97M(2)": [-18.1, -10.6, -5.7], "CCSD(T)": [-17.8, -10.3, -5.5]}, "notes_on_the_results": {"doubts": ["The splitting of Cu2(Me-amd)2 isn't counted as decomposition. In ωB97M-V, under 0.1% of the formula units in 10 Pa are single Cu(Me-amd) at 100 °C, and under 0.1% at 400 °C. The total lacks their reactions with each other, and the oligomers' own channels."]}}, "HCOOH": {"fastest_at_400_°C": "HCOOH → H2O + CO", "log10 of the calculated channels' forward rate per second at 200, 300 and 400 °C": {"ωB97M-V": [-18.4, -13.1, -9.4], "PBE0-D3(BJ)": [-18.0, -12.8, -9.1], "r²SCAN-D4": [-16.7, -11.7, -8.2], "ωB97M(2)": [-18.3, -13.0, -9.3], "CCSD(T)": [-18.4, -13.1, -9.3]}}}}, "simulated_growth": {"about": "Simulated every 25 °C. Growth is the metal's atoms a nm² in the last cycle, and counts from 0.15. It's unlimited, as in chemical vapour deposition, if it's over 30 or if a dose of the precursor by itself still deposits over a quarter as much after 200 to 1,900 s of it, on the shared steps, which lack any traps or routes that this cycle's add. That deposit may then still be changing, by tenfold or more. What one reactant deposits otherwise is named at about that share, and etching is a net loss of the metal. Such rates assume an endless supply of gas. Self-limited growth needn't be saturated, since the cycle may clear the residues that stop a reactant by itself. A window is where growth is self-limited, the metal's share of the deposit is within 9 at.% of the film's, the precursor doesn't go on depositing with its residues, and no foreign solid is named. One is named only if it's favoured at the end of every dose (in unlimited growth, of the precursor's), among the elements and the incomplete set of compounds, nearly all binary, that were calculated. The face also has to hold over one atom a nm² of each of its foreign elements, even if only in whole ligands, so a solid may be favoured within a window too. Of several, the one that gains most for each of its atoms is named, though another may be more stable. Wherever growth passed those tests as self-limited, up to five cycles were also run with the precursor's dose 100 times as long, and likewise with that of any co-reactant with Al or Zn. The precursor's part of a deposit is its metal, and that co-reactant's is all the rest. Unless that part was then under 4.5 atoms a nm², or under 7.5 times the usual growth, whole runs followed with the dose 10 and 100 times as long, and one that swings gives its mean. A rise from one length to the next is steep if each usual dose's length adds over 0.15 atoms a nm², and over a quarter of the usual growth. Growth doesn't count as self-limited where that part passes 45 atoms a nm² (80 for the precursor on a metal, with a co-reactant of Si or B, or with one of Al or Zn where the precursor alone deposits under 0.15) with or after a steep rise, even if it then levels off. Where the hundredfold dose gave under 45, but over 13.5 and over 22.5 times the usual growth, a dose 1,000 times as long was run too, which counts only if its own rise is steep. All those runs start from the clean face, which a longer dose can poison sooner, so a rise can be missed. The amounts are given up to 400 °C, and not for the further runs. All four functionals put every checked deposition from a halide, a carbonyl or RuO4 too far uphill, by about half of its enthalpy's mean size, so a lack of growth, or etching, may be false even where they agree.", "doubt": "As the precursor lands, a ligand already lets go of much of its hold on the metal, so its binding includes that, and its first barriers aren't those of the whole molecule. Whether a search finds such a form is partly chance, and can make similar precursors' binding differ by over 2 eV. The precursor's carbon has no sink in the model's main runs, so any that stays shuts the face, and limits the growth by assumption. A lack of deposition by the precursor alone, or a window's upper end, is therefore no sign that it's stable. In the other limit, if its carbon can also become graphite with no barrier, which may be too easy, the precursor alone first goes on depositing at 125 °C in rev-vdW-DF2. Only bare C atoms and chains become graphite, so any other fragments can jam the face, and delay that by over 100 K.", "rev-vdW-DF2": {"outcomes": {"50 to 100 °C": "self-limited growth", "125 °C": "growth; the deposit rises steeply with a longer dose of [Cu(Me-amd)]2, to several layers", "150 to 375 °C": "unlimited growth", "400 to 525 °C": "unlimited growth, with solid C favoured", "550 to 650 °C": "unlimited growth"}, "°C": [100, 150, 200, 250, 300, 350, 400], "Cu in a cycle": [3.2, 18, 280, 3600, 27000, 120000, 240000], "Cu from the precursor alone, with no sink for its carbon": [0.11, 6.2, 170, 2400, 23000, 120000, 240000], "Cu from the precursor alone, if its residues can form solids, and its carbon graphite, with no barrier": [0.11, 6.2, 170, 2400, 23000, 120000, 240000], "atoms a nm² in a cycle with longer doses of [Cu(Me-amd)]2": {"100 °C": {"times as long": [1, 10, 100], "Cu": [3.2, 6.3, 37]}, "125 °C": {"times as long": [1, 10, 100], "Cu": [5.4, 28, 250]}}, "C left in broken ligands by its first dose": [0.28, 2.1, 1.2, 0.32, 0.34, 1.1, 2.0]}, "r²SCAN+rVV10": {"outcomes": {"50 to 75 °C": "self-limited growth", "100 to 375 °C": "unlimited growth", "400 to 650 °C": "unlimited growth, with solid C favoured"}, "°C": [100, 150, 200, 250, 300, 350, 400], "Cu in a cycle": [5.5, 41, 540, 6400, 40000, 170000, 240000], "Cu from the precursor alone, with no sink for its carbon": [1.7, 37, 81, 1800, 33000, 170000, 240000], "Cu from the precursor alone, if its residues can form solids, and its carbon graphite, with no barrier": [1.7, 37, 81, 1800, 33000, 170000, 240000], "atoms a nm² in a cycle with longer doses of [Cu(Me-amd)]2": {"50 °C": {"times as long": [1, 10, 100], "Cu": [0.84, 7.2, 11]}}, "C left in broken ligands by its first dose": [0.32, 1.7, 4.7, 1.5, 1.5, 2.0, 4.1]}, "optB88-vdW": {"outcomes": {"50 to 125 °C": "self-limited growth", "150 to 400 °C": "unlimited growth", "425 to 500 °C": "unlimited growth, with solid C favoured", "525 to 650 °C": "unlimited growth"}, "°C": [100, 150, 200, 250, 300, 350, 400], "Cu in a cycle": [3.2, 4.7, 47, 670, 6000, 37000, 170000], "Cu from the precursor alone, with no sink for its carbon": [0.13, 1.8, 30, 490, 5600, 36000, 160000], "Cu from the precursor alone, if its residues can form solids, and its carbon graphite, with no barrier": [0.13, 1.8, 30, 490, 5600, 36000, 160000], "atoms a nm² in a cycle with longer doses of [Cu(Me-amd)]2": {"125 °C": {"times as long": [1, 10, 100], "Cu": [3.2, 5.7, 31]}}, "C left in broken ligands by its first dose": [0, 0.39, 0.29, 0.1, 0.036, 0.19, 0.43]}, "RPBE": {"outcomes": {"50 to 400 °C": "no growth of Cu", "425 to 650 °C": "unlimited growth"}, "°C": [100, 150, 200, 250, 300, 350, 400], "Cu in a cycle": [0, 0, 0, 0, 0, 0.012, 0.12], "Cu from the precursor alone, with no sink for its carbon": [0, 0, 0, 0, 0, 0.012, 0.12], "Cu from the precursor alone, if its residues can form solids, and its carbon graphite, with no barrier": [0, 0, 0, 0, 0, 0.012, 0.12], "C left in broken ligands by its first dose": [0, 0, 0, 0, 0, 0, 0], "at_400_°C_where_the_cycles_give_no_growth": {"left_on_each_nm2": {}, "most_limiting_step": "Cu(Me-amd)(g) → Cu(Me-amd)*, in the dose and purge of [Cu(Me-amd)]2. Its barrier on the bare face is 0.00 eV. Made ten times faster both ways, it raises the growth a few cycles later from 0.12 to 0.35, the most of 10 tried that pile up no residue. Over the last 20 of 200 more cycles the mean growth is 0.35 with that haste, and 0.12 without."}}, "rev-vdW-DF2, if every adsorbate crowds every other": {"50 to 125 °C": "self-limited growth", "150 to 375 °C": "unlimited growth", "400 to 525 °C": "unlimited growth, with solid C favoured", "550 to 650 °C": "unlimited growth"}}, "one_simulated_cycle": {"about": "Cycle 21 of rev-vdW-DF2's simulation at 100 °C, on each nm². Only the largest amounts are given.", "doses": [{"dose": "[Cu(Me-amd)]2", "gases_given_off_less_taken_up": {"[Cu(Me-amd)]2(g)": -1.6, "HMe-amd(g)": 0.38, "CH3NC(CH3)NCH2(g)": 0.2}, "left_after_its_purge": {"Me-amd*": 2.6}}, {"dose": "HCOOH", "gases_given_off_less_taken_up": {"HCOOH(g)": -280, "CO2(g)": 280, "H2(g)": 280, "HMe-amd(g)": 2.6}, "left_after_its_purge": {}}]}, "simulated_window_up_to_400_°C": {"rev-vdW-DF2": "50 to 100 °C", "r²SCAN+rVV10": "50 to 75 °C", "optB88-vdW": "50 to 125 °C", "RPBE": "none", "agreement": "The functionals disagree on whether there is one.", "rev-vdW-DF2, if every adsorbate crowds every other": "50 to 125 °C", "what the precursor's own deposition leaves of each window if its carbon can also become graphite with no barrier": {"rev-vdW-DF2": "50 to 100 °C", "r²SCAN+rVV10": "50 to 75 °C", "optB88-vdW": "50 to 125 °C"}}}